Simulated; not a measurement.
{"formula": "KSnSbTe3", "space_group": "P2_1/m", "property": "orbital make-up of the electronic states", "method": {"name": "r²SCAN+rVV10, with Löwdin's projections of the states", "program": "our DFT code", "known_error": "In our tests on 61 crystals, our DFT code and VASP agreed within 0.05 eV on a centre and 1 point on a share nine times in ten, but another choice of orbitals often changes a share by 10 to 60% of itself, and typically moves a centre by 0.1 eV, or by 0.3 for an early metal's d and 0.7 for a metal's p."}, "notes": ["Our DFT code projects the states on free atoms' orbitals, made orthogonal by Löwdin's method, and our own script averages over energy, so counts and shares are approximate.", "A shell's centre is the mean energy of the middle 80% of its filled states, over all its element's atoms, and its marks are the means around their 10% and 90% points. Its count includes its share of the bonds, so a formally empty shell has one too.", "Energies are from the valence-band top, and states are counted down to −17 eV. A shell may have gaps between its marks, so its centre is a mean and needn't be a level. Weight in a distant band can pull a mark far out, and the centre too.", "The shares of the highest filled and the lowest empty state are means over any states that are degenerate with them. Those within 0.3 eV can differ, since a flatter band nearby can outweigh that state.", "The rest of the states lies in shells that aren't named, such as most elements' outer s, or in no orbital, as between the atoms. Most metals' empty p shells aren't projected on, so their neighbours' counts and shares take in part of that weight.", "These states are calculated without spin–orbit coupling, which would split Sb 5p, Sn 5p and Te 5p.", "The remaining notes are on the crystal's structure and ground state.", "Without spin–orbit coupling, a narrow gap in r²SCAN+rVV10 of a compound of Sb, Te, Hg or Tl can be too wide as well as too narrow.", "With spin–orbit coupling a gap in r²SCAN+rVV10 is usually too narrow, so it needn't be nearer the real one than the gap without."], "values": {"filled_shells": {"K 3p": {"electrons_per_atom": 6.0, "centre_eV": -14.78, "lower_mark_eV": -14.8, "upper_mark_eV": -14.7}, "Sn 5s": {"electrons_per_atom": 1.7, "centre_eV": -6.68, "lower_mark_eV": -10.5, "upper_mark_eV": -1.3}, "Sn 5p": {"electrons_per_atom": 2.3, "centre_eV": null, "lower_mark_eV": null, "upper_mark_eV": -1.2}, "Sb 5s": {"electrons_per_atom": 2.0, "centre_eV": -8.81, "lower_mark_eV": -12.5, "upper_mark_eV": -1.2}, "Sb 5p": {"electrons_per_atom": 2.6, "centre_eV": null, "lower_mark_eV": null, "upper_mark_eV": -2.5}, "Te 5s": {"electrons_per_atom": 1.8, "centre_eV": -11.09, "lower_mark_eV": -12.3, "upper_mark_eV": -7.4}, "Te 5p": {"electrons_per_atom": 4.5, "centre_eV": -2.48, "lower_mark_eV": -5.2, "upper_mark_eV": -1.0}}, "shares_within_0.3_eV_of_the_valence_band_top_percent": {"Te 5p": 59, "Sn 5s": 21, "Sn 5p": 12, "Sb 5s": 2, "Sb 5p": 2, "Te 5s": 1, "the rest": 4}, "shares_within_0.3_eV_of_the_conduction_band_bottom_percent": {"Sb 5p": 36, "Te 5p": 24, "Sn 5p": 19, "Te 5s": 8, "Sn 5s": 4, "the rest": 9}, "shares_of_the_highest_filled_state_percent": {"Te 5p": 57, "Sn 5s": 18, "Sn 5p": 14, "Sb 5p": 3, "Sb 5s": 2, "Te 5s": 2, "the rest": 4}, "shares_of_the_lowest_empty_state_percent": {"Sb 5p": 36, "Te 5p": 28, "Sn 5p": 16, "Sn 5s": 9, "Te 5s": 4, "the rest": 6}}, "structure": {"cell": {"a": 9.112, "b": 4.369, "c": 11.526, "beta": 108.27}, "sites": [["K", "2e", 0.2283, 0.25, 0.2769], ["Sn", "2e", 0.1288, 0.25, 0.5526], ["Sb", "2e", 0.6363, 0.25, 0.1539], ["Te", "2e", 0.1103, 0.25, 0.796], ["Te", "2e", 0.6104, 0.25, 0.8925], ["Te", "2e", 0.6445, 0.25, 0.4313]], "relaxed_in": "r²SCAN+rVV10", "starting_structure": "a calculated one from the Alexandria database"}, "ground_state": {"method": "r²SCAN+rVV10", "program": "our DFT code", "energy_above_hull_meV_per_atom": 24, "magnetic_order": "none"}, "notes_on_the_results": {"notes": ["Part of Sn 5p lies far down, among the s bands, which pull its lower mark down to −10.2 eV, and can pull its centre too, which comes out at −3.61 eV, so neither is given as a value.", "Part of Sb 5p lies far down, among the s bands, which pull its lower mark down to −9.6 eV, and can pull its centre too, which comes out at −4.20 eV, so neither is given as a value.", "The highest energy at which K 3p holds most of the states is −14.73 eV, and the next band begins 1.60 eV above that."]}, "run_times": {"this_property": ["Our DFT code, r²SCAN+rVV10 single point with density of states (12 atoms, 84 k-points, 455-point k-mesh for the density of states): 50 s on 16 vCPUs (Intel Xeon)."]}}